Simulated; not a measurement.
{"formula": "Mg3ZnAl12", "space_group": "P4/mmm", "property": "plasma frequency and Fermi velocity", "method": {"name": "r²SCAN", "program": "The DFT code and BoltzTraP2 26.3.1", "known_error": "In our tests on 28 metals, its plasma frequencies missed the measured ones by 13% in the median and were mostly too high, most of all in the magnets Fe and FeSn, at 1.7 and 2.6 times the measured."}, "notes": ["BoltzTraP2 interpolated the bands from 1309 irreducible k-points. The sums over the Fermi surface are at 300 K, without spin–orbit coupling. The plasma frequency is Drude's, unscreened. All electrons are taken to have one mean free path λ, which isn't calculated. Correlations that make electrons heavier are left out."], "values": {"plasma_frequency_eV": 8.77, "rms_fermi_velocity_1e5_m_per_s": 11.9, "resistivity_times_mean_free_path_1e-16_ohm_m2": 8.02, "lowest_plasma_frequency_eV": 8.13, "highest_plasma_frequency_eV": 9.08, "resistivity_times_mean_free_path_along_best_axis_1e-16_ohm_m2": 7.53, "resistivity_times_mean_free_path_along_worst_axis_1e-16_ohm_m2": 9.22}, "structure": {"cell": {"a": 4.07, "c": 16.312}, "sites": [["Mg", "1a", 0, 0, 0], ["Mg", "2g", 0, 0, 0.2529], ["Zn", "1b", 0, 0, 0.5], ["Al", "1c", 0.5, 0.5, 0], ["Al", "1d", 0.5, 0.5, 0.5], ["Al", "2h", 0.5, 0.5, 0.2538], ["Al", "4i", 0, 0.5, 0.1266], ["Al", "4i", 0, 0.5, 0.3803]], "relaxed_in": "r²SCAN", "starting_structure": "a calculated one from the Alexandria database"}, "ground_state": {"method": "r²SCAN", "program": "dft", "energy_above_hull_meV_per_atom": 44, "magnetic_order": "none"}, "notes_on_the_results": {"notes": ["The plasma frequency is 9.08 eV in the ab plane and 8.13 along c, with a root mean square of 8.77. On their own k-mesh, these sums have 0.35 states per eV and atom at the Fermi level.", "The resistivity times λ is 7.53 × 10⁻¹⁶ Ω m² in the ab plane and 9.22 along c, with a harmonic mean of 8.02."]}, "run_times": {"this_property": ["r²SCAN single point with band energies, 9 runs (16 atoms, 196 k-points): from 8 s (bands at 40 k-points) to 26 s (bands at 1,309 k-points) on 16 vCPUs (AMD EPYC), summing to 2.0 min.", "BoltzTraP2, band interpolation and Boltzmann transport, 5 runs (16 atoms, 12 bands): from 23 s (540 irreducible k-points) to 44 s (90 irreducible k-points) on 4 vCPUs (Intel Xeon), summing to 2.4 min.", "Together these used 42 vCPU-minutes."]}}